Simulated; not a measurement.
{"material": "amorphous SiO₂/largely crystalline HfO₂ with an oxide layer of 75% Te and 25% La", "family": "dipole layers between amorphous silica and largely crystalline hafnia", "design": {"dopant": "Te", "codopant": "La", "share": 25}, "added_cations_1e14_per_cm2": {"La": 1.81, "Te": 5.44}, "method": "Learned potentials made this structure. NEP89 quenched the two films, and PET-MAD relaxed them, and then, with every mass set to 25 u, melted the middle of the stack at 5000 K, held it at 3200 K for 4.5 ps, cooled it to 1400 K in 9 ps and then to 100 K, and relaxed it. r²SCAN at 500 eV (PAW, Γ point, dipole correction) then relaxed it for up to 12 steps, towards 0.12 eV/Å. Atoms tagged 0 stayed where the potentials put them, and those tagged 2 moved as one body. The undoped stacks' and crystalline oxides' values were calculated beforehand in the DFT code, with the same PAW files. A threshold shift is the vacuum step of a blank, which is the same stack with a layer of HfO₂, less this stack's.", "check_against_measurements": "This method missed its check: for six elements, differences between mean shifts were 0.32 V off, where 0.25 was allowed and predicting no change gives 0.44. That supports a large change's direction, and not its size. The other quantities are unchecked. No measured shift was compared for Te.", "limits": "There is no silicon channel, gate metal or fixed charge, and the layer was put at the interface by hand. The potentials have no explicit long-range electrostatics. PET-MAD's energies favour large dipoles more than r²SCAN's do, so it probably exaggerates differences between layers. The slab's free faces can set its gap. The melt's height is fixed by an assumed volume for each oxide, which the added thickness mostly repeats.", "note": "This is one small glass. Its step scatters from glass to glass by 0.6 to 1.2 V, depending on the layer, so only the mean of many is a prediction. A state's shares are as the DFT code divides it among the atoms, and another division would give other shares.", "zero_of_the_shifts": "The blank only adds HfO₂ to HfO₂, which should shift nothing, yet its vacuum step lies 0.26 ± 0.05 V from that of the stack with no layer, for an unknown cause. So the zero of these shifts is unsure by about that much, and those from the blank were mostly more negative than the measured ones.", "threshold_shift_of_all_cells_V": {"mean": -0.716, "standard_error": 0.081, "cells": 128, "mean_from_the_stack_with_no_layer": -0.451}, "r2SCAN": {"vacuum_step_hafnia_less_silica_eV": -1.181, "slab_gap_eV": 3.813, "highest_filled_state_shares": {"O": 0.83, "Si": 0.01, "Hf": 0.03, "Te": 0.12, "La": 0.01}, "lowest_empty_state_shares": {"O": 0.43, "Si": 0.03, "Hf": 0.03, "Te": 0.49, "La": 0.02}, "threshold_shift_V": -0.427, "largest_force_left_eV_per_angstrom": 0.053, "dopants": {"La": {"effective_coordination_number": 5.7, "oxygen_bond_angstrom": 2.453, "share_of_its_oxygens_on_Si": 0.36, "share_of_its_oxygens_on_Hf": 0.27}, "Te": {"effective_coordination_number": 3.2, "oxygen_bond_angstrom": 1.92, "share_of_its_oxygens_on_Si": 0.39, "share_of_its_oxygens_on_Hf": 0.33}}, "Si_O_Si_bridges": 39, "oxygens_on_one_Si": 18, "O_O_bonds": 0}, "structure_from_the_learned_potentials": {"cell_angstrom": [10.5, 10.5, 30.0], "elements": "O O O Si O Si O Si O O O Si Si O Si O Si O O Si O O O Si Si O O O Si Si O Si O Si O Si O Si O Si O O Si O Si O O O O Si O O O O O O O O O O Si O Si O Si O O O O O Si O Hf Hf O Hf O O O O O O Hf O Hf Hf O Hf O Hf O O O O O Hf Hf Hf O O Hf O Hf O O O O Hf Hf O O O Hf O O O Hf O O Hf O O O Hf O O O O O O Hf O Hf O O O Hf O O Hf O O Hf O Te Te O O O O O O Te O La La O Te O O O O O Te O Te O", "tags": "11101001101000111110100100000011100101010110010010110101001111001000111022211212212212111122111211121212112121212212112221222121211121221212122111111111111111111111111", "positions_angstrom": [[2.469, 5.672, 9.956], [4.295, 2.052, 11.87], [4.735, 0.287, 9.992], [3.048, 6.274, 8.566], [5.922, 6.325, 10.231], [3.704, 4.766, 6.101], [3.866, 1.414, 7.612], [4.72, 0.492, 11.614], [0.484, 6.608, 14.829], [5.513, 8.206, 5.486], [5.459, 7.744, 12.47], [8.765, 9.824, 6.419], [5.03, 0.634, 8.428], [2.208, 0.648, 5.662], [2.205, 9.338, 11.688], [6.025, 0.283, 12.56], [5.728, 7.477, 9.088], [7.166, 8.895, 14.0], [8.256, 1.691, 10.019], [8.962, 6.721, 6.61], [4.093, 5.604, 11.943], [8.94, 5.704, 7.89], [10.147, 10.12, 5.575], [2.663, 6.242, 11.452], [7.987, 1.631, 8.406], [7.657, 6.452, 5.64], [0.04, 3.918, 9.047], [5.44, 9.821, 7.537], [5.764, 9.775, 5.93], [8.961, 4.293, 8.686], [9.808, 8.76, 18.129], [7.493, 10.252, 13.061], [3.613, 9.993, 12.244], [3.611, 1.467, 6.011], [2.461, 5.691, 5.498], [5.554, 6.302, 11.808], [8.666, 0.412, 7.609], [1.903, 6.312, 14.142], [1.766, 6.825, 7.745], [0.681, 10.251, 9.201], [6.324, 6.992, 7.684], [8.149, 4.3, 10.097], [6.778, 4.042, 13.417], [6.371, 1.542, 8.478], [6.106, 6.777, 6.078], [8.045, 4.187, 14.455], [8.414, 3.063, 7.756], [5.112, 5.533, 5.675], [1.886, 9.996, 10.228], [1.471, 6.856, 6.136], [6.719, 8.671, 9.658], [0.383, 1.35, 9.294], [4.819, 0.511, 5.334], [2.744, 5.256, 15.056], [8.879, 8.308, 7.015], [7.32, 2.986, 12.272], [3.632, 4.993, 7.722], [3.628, 3.132, 5.689], [9.879, 9.338, 9.644], [1.987, 2.922, 10.699], [1.9, 2.696, 17.108], [8.537, 0.641, 13.859], [1.202, 9.896, 6.081], [1.726, 8.403, 5.601], [8.364, 2.955, 11.038], [1.096, 9.805, 7.685], [4.09, 7.516, 8.765], [7.354, 10.024, 5.602], [9.961, 2.882, 11.409], [6.678, 5.453, 12.61], [0.483, 2.755, 10.116], [10.402, 6.494, 5.868], [4.06, 9.367, 24.232], [9.317, 9.362, 24.244], [5.207, 0.614, 24.666], [0.211, 9.385, 20.111], [1.713, 4.054, 21.005], [0.281, 2.362, 22.847], [1.851, 8.818, 16.293], [5.533, 5.866, 22.846], [5.203, 4.117, 24.661], [9.121, 0.195, 20.108], [4.056, 5.864, 24.231], [8.063, 2.362, 22.661], [5.971, 4.211, 19.045], [1.398, 0.614, 23.129], [9.711, 5.588, 19.384], [4.743, 8.2, 14.316], [4.028, 0.437, 20.265], [0.56, 4.142, 19.28], [0.284, 9.364, 22.848], [8.058, 5.866, 22.66], [1.328, 1.425, 16.316], [9.238, 8.025, 20.594], [6.878, 6.066, 18.982], [1.393, 7.613, 23.125], [4.457, 4.672, 15.916], [2.902, 1.983, 20.521], [7.149, 4.194, 20.868], [2.767, 0.619, 24.604], [3.221, 9.061, 20.47], [10.46, 7.608, 24.659], [3.166, 5.598, 20.465], [5.203, 7.614, 24.662], [6.784, 7.596, 21.107], [4.279, 3.87, 20.169], [8.021, 0.614, 24.622], [5.697, 7.254, 17.714], [4.058, 2.364, 24.233], [9.523, 8.76, 15.464], [2.806, 5.86, 22.642], [1.489, 7.972, 21.036], [1.394, 4.112, 23.126], [2.812, 9.375, 22.644], [9.796, 2.83, 19.954], [5.538, 9.367, 22.852], [8.213, 6.181, 20.54], [6.984, 2.526, 18.862], [2.763, 4.115, 24.6], [9.315, 2.36, 24.243], [0.278, 5.861, 22.843], [4.217, 8.578, 18.123], [8.018, 7.615, 24.617], [6.648, 4.115, 23.143], [10.46, 4.111, 24.661], [1.882, 9.34, 18.95], [2.81, 2.362, 22.643], [6.98, 8.996, 18.673], [2.764, 7.616, 24.594], [3.398, 3.155, 16.641], [7.601, 9.372, 20.578], [1.93, 5.789, 18.98], [9.312, 5.86, 24.242], [6.768, 0.627, 21.085], [8.017, 4.113, 24.617], [8.067, 9.372, 22.661], [8.07, 2.155, 20.467], [10.464, 0.611, 24.664], [5.133, 6.783, 15.697], [6.652, 0.615, 23.146], [7.327, 7.862, 16.531], [5.537, 2.364, 22.853], [6.648, 7.615, 23.144], [2.585, 7.818, 11.298], [8.631, 7.472, 14.314], [2.764, 3.021, 12.473], [9.272, 7.715, 12.564], [0.798, 3.924, 17.24], [8.998, 5.637, 16.62], [1.042, 9.527, 12.737], [5.419, 3.84, 14.26], [4.412, 9.688, 15.579], [8.264, 9.374, 17.182], [2.942, 7.563, 13.983], [0.598, 6.86, 17.175], [0.352, 0.242, 14.473], [4.139, 7.311, 20.466], [8.527, 8.36, 10.605], [2.041, 2.414, 18.77], [6.493, 4.247, 16.834], [1.635, 5.721, 12.601], [4.623, 5.484, 17.902], [1.452, 0.525, 21.007], [8.328, 3.958, 16.345], [8.159, 9.887, 11.586], [3.152, 9.875, 17.097], [1.747, 1.763, 13.302]]}, "structure_after_r2SCAN": {"cell_angstrom": [10.5, 10.5, 30.0], "elements": "O O O Si O Si O Si O O O Si Si O Si O Si O O Si O O O Si Si O O O Si Si O Si O Si O Si O Si O Si O O Si O Si O O O O Si O O O O O O O O O O Si O Si O Si O O O O O Si O Hf Hf O Hf O O O O O O Hf O Hf Hf O Hf O Hf O O O O O Hf Hf Hf O O Hf O Hf O O O O Hf Hf O O O Hf O O O Hf O O Hf O O O Hf O O O O O O Hf O Hf O O O Hf O O Hf O O Hf O Te Te O O O O O O Te O La La O Te O O O O O Te O Te O", "tags": "11101001101000111110100100000011100101010110010010110101001111001000111022211212212212111122111211121212112121212212112221222121211121221212122111111111111111111111111", "positions_angstrom": [[2.449, 5.602, 9.9], [4.24, 1.968, 11.852], [4.719, 0.245, 9.972], [3.048, 6.274, 8.566], [5.88, 6.198, 10.149], [3.704, 4.766, 6.101], [3.866, 1.414, 7.612], [4.686, 0.423, 11.588], [0.367, 6.609, 14.663], [5.513, 8.206, 5.486], [5.415, 7.648, 12.335], [8.765, 9.824, 6.419], [5.03, 0.634, 8.428], [2.208, 0.648, 5.662], [2.203, 9.247, 11.61], [5.998, 0.206, 12.509], [5.717, 7.431, 9.092], [7.117, 8.788, 13.864], [8.284, 1.658, 10.002], [8.962, 6.721, 6.61], [4.048, 5.504, 11.902], [8.94, 5.704, 7.89], [10.147, 10.12, 5.575], [2.639, 6.17, 11.383], [7.987, 1.631, 8.406], [7.657, 6.452, 5.64], [0.04, 3.918, 9.047], [5.44, 9.821, 7.537], [5.764, 9.775, 5.93], [8.961, 4.293, 8.686], [9.583, 8.807, 17.894], [7.467, 10.172, 12.983], [3.616, 9.87, 12.232], [3.611, 1.467, 6.011], [2.461, 5.691, 5.498], [5.517, 6.187, 11.722], [8.666, 0.412, 7.609], [1.79, 6.286, 13.999], [1.766, 6.825, 7.745], [0.71, 10.265, 9.198], [6.324, 6.992, 7.684], [8.153, 4.277, 10.097], [6.727, 3.943, 13.331], [6.371, 1.542, 8.478], [6.106, 6.777, 6.078], [7.997, 4.073, 14.362], [8.414, 3.063, 7.756], [5.112, 5.533, 5.675], [1.946, 9.996, 10.189], [1.471, 6.856, 6.136], [6.684, 8.605, 9.702], [0.429, 1.363, 9.288], [4.819, 0.511, 5.334], [2.619, 5.231, 14.91], [8.879, 8.308, 7.015], [7.282, 2.889, 12.202], [3.632, 4.993, 7.722], [3.628, 3.132, 5.689], [9.919, 9.374, 9.663], [1.995, 2.967, 10.704], [1.786, 2.669, 16.876], [8.47, 0.557, 13.83], [1.202, 9.896, 6.081], [1.726, 8.403, 5.601], [8.372, 2.921, 11.016], [1.096, 9.805, 7.685], [4.09, 7.516, 8.765], [7.354, 10.024, 5.602], [9.963, 2.867, 11.402], [6.644, 5.361, 12.538], [0.498, 2.764, 10.112], [10.402, 6.494, 5.868], [3.805, 9.336, 23.958], [9.062, 9.331, 23.97], [4.952, 0.583, 24.392], [-0.02, 9.39, 19.86], [1.458, 4.024, 20.731], [0.025, 2.331, 22.573], [1.726, 8.918, 16.0], [5.277, 5.835, 22.573], [4.948, 4.086, 24.387], [8.881, 0.189, 19.861], [3.801, 5.833, 23.957], [7.808, 2.331, 22.387], [5.767, 4.181, 18.831], [1.143, 0.583, 22.855], [9.541, 5.573, 19.172], [4.631, 8.2, 14.111], [3.793, 0.38, 20.004], [0.349, 4.098, 18.992], [0.028, 9.333, 22.575], [7.803, 5.835, 22.386], [1.277, 1.372, 16.09], [9.004, 8.016, 20.328], [6.709, 6.038, 18.737], [1.137, 7.582, 22.851], [4.346, 4.649, 15.721], [2.72, 1.953, 20.269], [6.928, 4.163, 20.61], [2.511, 0.588, 24.331], [2.972, 9.012, 20.21], [10.205, 7.578, 24.385], [2.93, 5.559, 20.21], [4.947, 7.584, 24.388], [6.554, 7.579, 20.828], [4.052, 3.83, 19.945], [7.766, 0.584, 24.348], [5.53, 7.228, 17.487], [3.802, 2.333, 23.96], [9.388, 8.636, 15.312], [2.55, 5.83, 22.368], [1.245, 7.937, 20.769], [1.139, 4.081, 22.853], [2.556, 9.344, 22.37], [9.519, 2.799, 19.548], [5.283, 9.336, 22.578], [8.016, 6.17, 20.285], [6.71, 2.471, 18.622], [2.508, 4.084, 24.326], [9.059, 2.329, 23.97], [0.022, 5.83, 22.57], [3.997, 8.515, 17.861], [7.762, 7.584, 24.343], [6.393, 4.084, 22.869], [10.204, 4.08, 24.388], [1.64, 9.274, 18.679], [2.555, 2.331, 22.369], [6.754, 9.004, 18.376], [2.508, 7.585, 24.32], [3.294, 3.122, 16.439], [7.362, 9.348, 20.298], [1.735, 5.749, 18.7], [9.057, 5.829, 23.969], [6.52, 0.592, 20.815], [7.761, 4.082, 24.343], [7.811, 9.341, 22.387], [7.837, 2.111, 20.199], [10.209, 0.58, 24.39], [4.993, 6.757, 15.479], [6.397, 0.584, 22.872], [7.188, 7.777, 16.32], [5.282, 2.333, 22.579], [6.392, 7.584, 22.87], [2.605, 7.746, 11.178], [8.532, 7.336, 14.165], [2.719, 2.908, 12.482], [9.178, 7.572, 12.416], [0.647, 3.86, 16.961], [8.909, 5.622, 16.423], [0.986, 9.364, 12.603], [5.347, 3.744, 14.134], [4.335, 9.692, 15.396], [8.061, 9.346, 16.892], [2.845, 7.522, 13.831], [0.466, 6.95, 17.01], [0.296, 0.09, 14.344], [3.899, 7.27, 20.224], [8.557, 8.317, 10.528], [1.877, 2.39, 18.528], [6.385, 4.284, 16.656], [1.552, 5.669, 12.476], [4.449, 5.461, 17.69], [1.222, 0.499, 20.736], [8.22, 3.946, 16.251], [8.176, 9.823, 11.538], [3.049, 9.895, 16.864], [1.696, 1.56, 13.108]]}, "run_times": ["melt and quench of 2 cells with the learned potential PET-MAD, 64 runs (167 atoms): 2,096 to 5,328 s each on 4 vCPUs (AMD EPYC, Intel Xeon).", "r²SCAN relaxation, 128 runs (167 atoms): 142 to 1,165 s each on 16 vCPUs (AMD EPYC, Intel Xeon).", "HSE06 single point, 4 runs (167 atoms): 651 to 1,505 s each on 16 vCPUs (AMD EPYC, Intel Xeon)."]}